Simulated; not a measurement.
{"film": "NiSi", "face": "NiSi(010)", "precursor": "Ni(CO)4", "co_reactants": ["Si2Cl6", "H2"], "about": "A calculated cycle of thermal atomic layer deposition (ALD), in growth on one face of the film itself, so it says nothing of nucleation on another material. Its values are calculated, and use a measurement only where they say so. The precursor and the process may never have been tried, and volatility wasn't calculated. * marks an adsorbed species, (g) a gas and (s) a solid. Formulas show which atoms are joined, and no multiple bonds.", "caveat": "In rev-vdW-DF2's tests of this slab with Cl, CO and an adatom, a finer k-mesh than the energies' moved an energy of adsorption by up to 0.01 eV (0.9%), a wider cell (where the site was the same) by 0.05 eV (3.9%), and more held layers by 0.03 eV (2.3%), where the percentages are of those energies' mean size. Large adsorbates in the wide cell also shift the top atoms sideways, by up to 0.5 Å, which those tests don't cover. ", "series": ["Thermal ALD on NiSi(010) with Si2Cl6 and then H2, in which the metal's precursor changes", "Thermal ALD on NiSi(010) from Ni(CO)4, in which the co-reactant changes", "Thermal ALD from Ni(CO)4 and Si2Cl6 and then H2, in which the film or its face changes"], "conditions": "Ni(CO)4 at 10 Pa for 2 s, then Si2Cl6 at 100 Pa for 10 s, then H2 at 100 Pa for 10 s, each followed by 5 s in vacuum.", "method": {"slab": "The slab was cut from the crystal at rev-vdW-DF2's lattice (a = 5.156, b = 3.364, c = 5.600 Å), and is 6.7 Å thick, with its lowest 40% of atoms held and Ni and Si outermost. In rev-vdW-DF2 its surface energy is 16% above that of the lowest face that was tried, (111), at chemical potentials midway between those of the film's equilibria with its two neighbouring solids.", "dft": "Plane-wave PAW DFT in our DFT code. Each adsorbed fragment and each step was calculated alone on a slab about 11 to 14 Å wide. Learned potentials proposed poses and paths, and rev-vdW-DF2 gave the structures and the adsorbates' harmonic vibrations. r²SCAN+rVV10, optB88-vdW and RPBE are single points on those. optB88-vdW is close kin to rev-vdW-DF2, so their agreement shows little. RPBE has no dispersion, and can leave a molecule unbound on those structures, which acts as a false barrier to its landing, so its kinetics means little for bulky precursors.", "network": "The steps were listed by rule: the loss of each ligand, the scissions of small fragments, chosen transfers of H and of ligands, and the ways to volatile products. A step outside that list may be faster. A metal complex or silane that any of our cycles doses is taken only in the pose in which it lands, even where a step makes it on the face. Some have a form that is lower by 0.2 to about 2 eV, so such a step can be far too slow. No step here joins C* to C2*, which can matter. ", "rates": "Harmonic transition-state theory, on the adsorbates' own modes less a saddle's lowest, with those under 50 cm⁻¹ raised to that, and ideal gases with their full entropy. There's no tunnelling, and equivalent paths count once. Diffusion and a molecule's landing in its adsorbed state are assumed to have no barrier. An atom joins or leaves a solid, with no barrier, as a bare adatom. On a flat face a lone one usually lies well above the solid, so the last ligand may leave more easily at a real step or island. A metal atom can also do so with one of the face's O, as at a kink, and in a further run with one halogen. Either can give etching, which may or may not be real. Where DFT's layers of a compound film's own elements, or of Al or Zn, gather into islands, atoms also pass straight between those and the solids, which can speed etching as well as growth, though a step's values are a lone adatom's. Other atoms first have to leave theirs.", "simulation": "Our own mean-field rate equations, with 15 sites a nm² and nothing fitted to measurements, ran from the clean face for up to 100 cycles. Residues can go on building up for thousands, so even a growth that isn't marked as still changing may later fall, or stop. By-products never return, one with a metal, Si or B but no C or H leaves no faster than its vapour pressure in that functional allows (where it isn't also a reactant, and the calculated solids and 100 Pa of O2 can make it up; RPBE's is often many powers of ten above the others', and can give false etching), and the face keeps its structure. In a cycle, residues stay on top and block the face, and a solid that their chemical potentials favour is only noted. The precursor was also run by itself, on the steps that all its cycles on this face share, and once more with its metal's carbides, nitrides, oxides and phosphides free to grow and one atomic layer of the film within reach. Any carbon of its own can also become graphite, with no barrier, in a third such run, and in no other. In those three its own O, and its N except on a nitride, are crowded as its other fragments are. No other solid has a surface of its own, so the model can miss the growth of an oxide that ends a real window. The cycles ended sooner only where they repeated exactly, or were very slow to integrate. Any others are marked as still changing if their deposit varied by over 5% plus 0.005 atoms a nm² in the last 30, unless they swing. A swing's mean can depend on the time steps. The metal and each calculated compound of the film's two elements can grow, with no barrier to nucleation or to mixing, though a bare metal atom reaches a compound only through its pure solid, and one atomic layer of the earlier film can react in each cycle, or in the whole of a reactant's run by itself. Many windows rest on that depth. Si or B that nothing takes up stays adsorbed, so its dose limits itself by assumption. Bare foreign adatoms that are under 1e-20 a site name no solid, unless the face also holds islands of them, or bare carbon chains.", "crowding": "A fragment's binding weakens as in DFT's layers of it, or of one with the same two or more atoms other than H, and steeply beyond the densest, which a small cell can make too sharp for a large ligand. Any other, and NH3, is raised by the layer's spreading pressure times its van der Waals footprint, and if it's volatile by at most its binding. Any attraction in DFT's layers is left out, unless single atoms gather into islands. A gas with a calculated vapour pressure counts as volatile above 1e-4 Pa, a sharp switch that can itself start or stop the growth. Only this cycle's own layers lend their curves, so another cycle on this face may crowd the same fragment differently. A molecule that may lie on top of the layer takes almost no room, so one that evaporates slowly can pile up past a layer. A metal complex's saddle is raised as its reactants are, and any other by the mean of its two sides. There are no hydrogen bonds between unlike species, so NH3 and H2O are hindered too much. In 5678 of our rev-vdW-DF2 calculations of a fragment or a saddle in a layer of another, made after this rule was chosen, the mean rise was 0.52 eV, and 0.80 eV by this rule, whose mean error was 0.50 eV (77% of the rises' mean size). 40% of those layers were of O, CO, Cl or F, and 75% on pure metals. A full layer can jam, since a step's products need their whole size in it, which can give a false lack of growth. Growth can be very sensitive to those sizes: making one residue 7% smaller cut one cycle's a hundredfold, and giving fragments that differ only in H their own sizes, in place of one, moved some onsets by over 200 K, in several functionals alike. The model also assumes that H crowds only H, that bare metal atoms crowd only each other, that a co-reactant's own O, N, halogen, Si, B, Al or Zn species crowd only each other (but for O beside a halide or oxide precursor), and that all the rest crowd each other. In DFT's layers those groups do crowd each other. The assumption stands in for a real layer's defects and for reactions on top of it, so the groups' amounts can add up to more than a real face holds. One further run has a single group."}, "checks_against_measurements": ["This model missed our pass mark against published processes (70% of each outcome right, and temperatures within 50 K, better than guessing their median and 75% in order). So did an earlier version, whose cases guided its changes. It ran at its own doses, on flat faces, and is fitted to no case, but wasn't built blind to any. Growth counted, self-limited or not, at any temperature that the paper tried, unless one foreign solid stayed favoured. The figures are rev-vdW-DF2's. Its new cases are too few for a pass. Of 6 processes that grew the metal, it grew it in 3, but all of those are just old cases with one more dose. In 6 that grew an oxide or a nitride, it grew no metal, but nothing else either. For 7 precursors, its temperatures of decomposition were a mean 219 K from the published ones (42% of the absolute temperature; +162 K with its sign), or 120 K (23%; +40 K) if their carbon can become graphite, against 85 K for guessing their median. Many of the published ones are only upper bounds, and one is disputed. On the old cases, which are no test of the changes, it grew the metal in 19 of the 24 that did (RPBE in 4, and rev-vdW-DF2 in 2 if every adsorbate crowds every other), and wrongly in 3 of the 11 that didn't. It was off by 78 K (16%; +58 K) in 18 lowest reported temperatures of growth, against 47 K for guessing, and by 267 K (50%; +255 K) in 8 of decomposition, or 126 K (24%; +37 K) with graphite, against 86 K. Temperatures outside 50 to 650 °C count as those ends, and without graphite 9 of the 15 precursors didn't decompose below 650 °C. Most of the processes that grew the metal burn the ligands of Ru, Rh or Ir, and none confirms the model's growth from a chloride, or of a silicide or an aluminide.", "The model also missed our pass mark on published processes for Co, Cu, Ni, Pt, W and four nitrides, with no silicide or aluminide among them. They were listed beforehand, but the model was then changed after runs on closely related cycles, and a few weren't calculated. In rev-vdW-DF2 it grew the metal in 13 of 15 that did (7 if every adsorbate crowds every other, and 4 in RPBE), though two of those were only a Cu precursor's own decomposition. The count stayed at 13 until more of nitrogen's steps were added, which made it 14, but that came after these results had been seen, so the gain is no test. It grew the metal in just 2 of 12 more that had been set aside as poorer tests. It grew a conducting nitride in 2 of 10 that did, and only from 450 °C. Of 28 that gave an oxide, another nitride or nothing, it wrongly grew the conductor in 11 (4 with that crowding), and nothing in 14. With O₂ or O₃ as the only co-reactant, all 12 processes of Co, Cu, Ni and W really gave oxides, but it gave the metal in 7. It was off by a mean 122 K (23% of the absolute temperature; +89 K with its sign) in 11 lowest reported temperatures of growth, most of all on the nitrides, against 79 K for guessing their median. In 11 temperatures of decomposition, many only bounds and none on Cu or Ni, it was off by 264 K (51%; +264 K), or 135 K (26%; +84 K) with graphite, against 66 K. Those figures count as 650 °C the 2 that didn't grow below that, and the 7 that didn't decompose (1 with graphite).", "Against the tabulated enthalpies of 26 whole reactions of 12 precursors (halides, carbonyls and RuO₄), for each molecule of precursor, the mean absolute error was 1.57 eV (47% of the mean size) in rev-vdW-DF2, 1.59 (47%) in r²SCAN+rVV10, 1.94 (57%) in optB88-vdW and 1.76 (52%) in RPBE. Every one was too far uphill in every method, so the methods' spread doesn't show this error. VASP repeated three of them in all but RPBE, and was a further 0.05 to 0.36 eV uphill (2% to 13% of the error). In rev-vdW-DF2, 93 differences between them of over 0.3 eV (5.1 on average) were 15% off, and 95% had the right sign. So rev-vdW-DF2 missed our pass mark (0.5 eV and 15%). For 3 that burn two precursors' ligands, the mean absolute error was 5.53 eV (8.9% of the mean size) in rev-vdW-DF2, 4.46 (7.1%) in r²SCAN+rVV10, 5.67 (9.1%) in optB88-vdW and 4.88 (7.8%) in RPBE. So rev-vdW-DF2 missed our pass mark (the same).", "Against 15 barriers of small molecules on Ru, Rh, Ir and NiAl, derived from measurements (three are those of functionals that match molecular beams, one of them RPBE), the mean absolute error was 0.41 eV (46% of the mean size) in rev-vdW-DF2, 0.50 (55%) in r²SCAN+rVV10, 0.35 (39%) in optB88-vdW and 0.16 (18%) in RPBE. On average rev-vdW-DF2 put the 7 from the gas 0.56 eV (77%) too low, the 5 splittings on the surface 0.29 eV (31%) too low and the 3 recombinations 0.28 eV (22%) too high. In rev-vdW-DF2, 29 differences between them of over 0.2 eV (0.87 on average) were 58% off, and 86% had the right sign. So rev-vdW-DF2 missed our pass mark (0.2 eV and 25%, with differences under 50% off and 85% right in sign). RPBE met it. Trends between faces are barely tested. No measured case had a halogen, a precursor or a large ligand, or was on Mo or a silicide.", "Against 9 binding energies of H, O and small molecules on Ru, Rh and Ir, derived from measurements, the mean absolute error was 0.33 eV (29% of the mean size) in rev-vdW-DF2, 0.49 (43%) in r²SCAN+rVV10, 0.33 (29%) in optB88-vdW and 0.29 (25%) in RPBE. In rev-vdW-DF2, all of them were too strong. RPBE's error is mostly that of NH₃ and two alkanes, which it binds too weakly or not at all. In rev-vdW-DF2, 7 differences between them of over 0.2 eV (0.61 on average) were 25% off, and 100% had the right sign. So rev-vdW-DF2 missed our pass mark (0.2 eV and 25%, with differences under 50% off and 85% right in sign). Trends between faces are barely tested. No measured case had a halogen, a precursor or a large ligand, or was on Mo or a compound."], "this_network": {"fragments": 59, "steps": {"with a saddle": 82, "with no saddle on their lowest proposed path": 3, "with an estimated top": 1, "dropped, since a fragment of theirs falls apart by itself": 1}, "layers": 16}, "how_steps_are_given": "Each functional's list is the reaction energy and the barrier (electronic, in eV), and log10 of the rate constant per second at 200, 300 and 400 °C. All are for the bare face, and count from reactants that lie apart, so crowding changes them. A rate is the constant times each reactant's coverage, and a landing's is for one site at its dose's pressure. The bonds and the prefactor are rev-vdW-DF2's, and the prefactor goes with the electronic barrier at 300 °C. The lists of fastest steps rank only scissions, chosen transfers and desorption, and not additions or most other reverse steps, which may be faster.", "cycle": {"simulation": "rev-vdW-DF2's at 50 °C", "outcome": "unlimited growth, off the film's composition", "its last cycle's balance for each Ni atom, to two figures, without traces but with side reactions, which an endless supply of gas can make huge": "Ni(CO)4(g) → Ni(s) + 4 CO(g)", "route": "One closed route along that cycle's net flows, for one unit of Ni. Others run beside it, so its net reaction needn't be the balance. On balance this route takes up no Si2Cl6 and H2.", "net": {"reaction": "Ni(CO)4(g) → Ni(s) + 4 CO(g)", "electronic energy, and free energy at 200, 300 and 400 °C with each gas at 1 bar, in eV": {"rev-vdW-DF2": [2.85, 0.69, 0.28, -0.12], "r²SCAN+rVV10": [2.96, 0.81, 0.4, 0.0], "optB88-vdW": [2.76, 0.6, 0.19, -0.21], "RPBE": [2.65, 0.5, 0.09, -0.31]}, "agreement": "The functionals agree on the sign at 300 °C, where they differ by up to 0.31 eV, or 129% of its mean size.", "by_other_methods": {"about": "Enthalpy at 298 K, partly from measurement. The gases and the solid's free atoms are in each method, in Gaussians, with rev-vdW-DF2's vibrations. The atoms condense by their elements' measured enthalpies of sublimation (CRC Handbook, 2000), and a compound forms from its elements in rev-vdW-DF2. It has no spin–orbit coupling, whose lowering of a heavy atom would put deposition further downhill. No rate or simulation uses it. Against the tabulated enthalpies of 12 reductions of gaseous halides and oxides by H₂, the mean absolute error was 0.46 eV (20% of the mean size) in ωB97M-V, 0.55 (23%) in ωB97M(2) and 0.35 (15%) in CCSD(T). So ωB97M-V missed our pass mark (0.5 eV and 15%). On the 26 reactions by which the slabs' methods were checked, the mean absolute error was 0.72 eV (21% of the mean size) in ωB97M-V, 0.85 (25%) in ωB97M(2) and 0.32 (9.4%) in CCSD(T). On the 3 that burn ligands, the mean absolute error was 1.68 eV (2.7% of the mean size) in ωB97M-V, 1.68 (2.7%) in ωB97M(2) and 0.32 (2.1%) in CCSD(T) (on the 1 that gave a value). No scored case had Rh or Ir. The double hybrid ωB97M(2) can break down on Ni and Co complexes: it gives 4.0 eV for Ni(CO)4 → Ni + 4 CO, over twice CCSD(T)'s 1.9. No scored case had Co.", "enthalpy_at_25_°C_eV": {"CCSD(T)": 1.86, "ωB97M-V": 0.74, "ωB97M(2)": 4.01}}}, "doses": [{"dose": "Ni(CO)4", "sum": "Ni(CO)4(g) → Ni(s) + 4 CO(g)", "steps": [{"step": "Ni(CO)4(g) → Ni(CO)4*", "rev-vdW-DF2": [-1.56, 0.0, 3.8, 3.7, 3.7], "r²SCAN+rVV10": [-1.94, 0.0, 3.8, 3.7, 3.7], "optB88-vdW": [-1.48, 0.0, 3.8, 3.7, 3.7], "RPBE": [0.01, 0.01, -2.1, -2.0, -1.8]}, {"step": "Ni(CO)4* → Ni(CO)3* + CO*, with no saddle by assumption", "note": "Many starts of Ni(CO)4* fell apart as they relaxed on the learned potential PET-MAD, so the simulation lets it split and rejoin with no saddle, beside any path that has one. DFT didn't test that.", "reaction_energy_eV": {"rev-vdW-DF2": -0.8, "r²SCAN+rVV10": -0.78, "optB88-vdW": -0.82, "RPBE": -1.05}}, {"step": "Ni(CO)3* → Ni(CO)2* + CO*", "rev-vdW-DF2": [-0.35, 0.14, 11.5, 11.8, 12.0], "r²SCAN+rVV10": [-0.36, 0.15, 11.4, 11.7, 11.9], "optB88-vdW": [-0.33, 0.1, 11.9, 12.1, 12.3], "RPBE": [-0.43, 0.11, 11.8, 12.1, 12.2], "bonds_at_the_saddle": "Ni–C 3.15 Å", "log10_prefactor": 13.0}, {"step": "Ni(CO)2* → Ni(CO)* + CO*", "rev-vdW-DF2": [-0.26, 0.04, 12.2, 12.3, 12.3], "r²SCAN+rVV10": [-0.32, 0.01, 12.5, 12.5, 12.5], "optB88-vdW": [-0.27, 0.04, 12.2, 12.3, 12.3], "RPBE": [-0.29, 0.02, 12.4, 12.4, 12.5], "bonds_at_the_saddle": "Ni–C 2.40 Å", "log10_prefactor": 12.6}, {"step": "Ni(CO)* → Ni* + CO*", "note": "Its lowest proposed path had no saddle. Any further barrier is the height of a pose on that path over the lowest one.", "rev-vdW-DF2": [0.46, 0.49, 7.9, 8.9, 9.6], "r²SCAN+rVV10": [0.52, 0.54, 7.4, 8.5, 9.2], "optB88-vdW": [0.45, 0.49, 7.9, 8.9, 9.6], "RPBE": [0.49, 0.49, 7.8, 8.7, 9.4], "log10_prefactor": 13.2}, {"step": "CO* → CO(g)", "times": "4", "rev-vdW-DF2": [1.24, 1.24, 3.1, 5.3, 6.7], "r²SCAN+rVV10": [1.35, 1.35, 1.9, 4.3, 5.9], "optB88-vdW": [1.2, 1.2, 3.5, 5.5, 7.0], "RPBE": [0.86, 0.86, 7.1, 8.5, 9.5], "log10_prefactor": 16.1}, {"step": "Ni* → Ni(s)", "reaction_energy_eV": {"rev-vdW-DF2": 0.43, "r²SCAN+rVV10": 0.46, "optB88-vdW": 0.39, "RPBE": 0.47}}]}]}, "competing_reactions": {"fastest_steps_of_each_reactant_and_ligand": {"Ni(CO)4*": [{"step": "Ni(CO)4* → Ni(CO)3* + CO*, with no saddle by assumption", "values": "as above"}, {"step": "Ni(CO)4* → Ni(CO)3* + CO*", "rev-vdW-DF2": [-0.8, 0.24, 10.1, 10.6, 10.9], "r²SCAN+rVV10": [-0.78, 0.27, 9.8, 10.3, 10.7], "optB88-vdW": [-0.82, 0.2, 10.5, 10.9, 11.2], "RPBE": [-1.05, 0.18, 10.7, 11.1, 11.3], "bonds_at_the_saddle": "Ni–C 2.12 Å", "log10_prefactor": 12.7}, {"step": "Ni(CO)4* → Ni(CO)4(g)", "rev-vdW-DF2": [1.56, 1.56, 2.1, 4.9, 6.9], "r²SCAN+rVV10": [1.94, 1.94, -2.0, 1.6, 4.1], "optB88-vdW": [1.48, 1.48, 3.0, 5.7, 7.5], "RPBE": [-0.01, 0.0, 13.0, 13.1, 13.1], "log10_prefactor": 18.7}], "Si2Cl6*": [{"step": "Si2Cl6* → Si2Cl6(g)", "rev-vdW-DF2": [0.54, 0.54, 11.9, 12.7, 13.1], "r²SCAN+rVV10": [0.64, 0.64, 10.8, 11.8, 12.5], "optB88-vdW": [0.71, 0.71, 10.1, 11.2, 12.0], "RPBE": [-0.53, 0.0, 13.0, 13.1, 13.1], "log10_prefactor": 17.5}, {"step": "Si2Cl6* → 2 SiCl3*", "note": "Its top is the highest of several saddles.", "rev-vdW-DF2": [-1.65, 0.27, 9.5, 10.0, 10.3], "r²SCAN+rVV10": [-1.9, 0.24, 9.8, 10.2, 10.5], "optB88-vdW": [-1.55, 0.35, 8.6, 9.3, 9.7], "RPBE": [-1.12, 0.84, 3.4, 5.0, 6.1], "bonds_at_the_saddle": "Si–Si 2.36 Å", "log10_prefactor": 12.4}, {"step": "Si2Cl6* → SiCl2SiCl3* + Cl*", "note": "Its top is the highest of several saddles.", "rev-vdW-DF2": [-1.47, 0.27, 9.5, 10.0, 10.3], "r²SCAN+rVV10": [-1.72, 0.25, 9.7, 10.2, 10.5], "optB88-vdW": [-1.34, 0.35, 8.6, 9.3, 9.7], "RPBE": [-0.75, 0.83, 3.5, 5.1, 6.1], "bonds_at_the_saddle": "Si–Cl 2.12 Å", "log10_prefactor": 12.4}], "H2*": [{"step": "H2* → H2(g)", "rev-vdW-DF2": [0.1, 0.1, 13.0, 13.1, 13.1], "r²SCAN+rVV10": [0.2, 0.2, 13.0, 13.1, 13.1], "optB88-vdW": [0.05, 0.05, 13.0, 13.1, 13.1], "RPBE": [-0.11, 0.0, 13.0, 13.1, 13.1], "log10_prefactor": 13.9}, {"step": "H2* → 2 H*", "rev-vdW-DF2": [-0.8, 0.35, 9.9, 10.4, 10.8], "r²SCAN+rVV10": [-1.01, 0.33, 10.0, 10.5, 10.8], "optB88-vdW": [-0.84, 0.4, 9.4, 10.0, 10.4], "RPBE": [-0.77, 0.39, 9.4, 10.0, 10.4], "bonds_at_the_saddle": "H–H 1.38 Å", "log10_prefactor": 13.5}], "CO*": [{"step": "CO* → CO(g)", "values": "as above"}, {"step": "CO* → C* + O*", "rev-vdW-DF2": [-0.96, 1.16, 0.0, 2.1, 3.5], "r²SCAN+rVV10": [-1.22, 1.08, 0.9, 2.8, 4.2], "optB88-vdW": [-1.0, 1.17, -0.1, 2.0, 3.4], "RPBE": [-0.62, 1.45, -3.1, -0.5, 1.3], "bonds_at_the_saddle": "C–O 2.09 Å", "log10_prefactor": 12.3}]}, "the_precursor_alone": {"about": "One dose and purge of the precursor on the clean face at 400 °C, in rev-vdW-DF2's simulation.", "gases_given_off_less_taken_up_per_nm2": {"CO(g)": 58000, "Ni(CO)4(g)": -14000}, "left_on_each_nm2": {"Ni*": 7.0}, "one_of_its_routes": "Ni(CO)4(g) → Ni(s) + 4 CO(g)", "steps": [{"step": "Ni(CO)4(g) → Ni(CO)4*", "values": "as above"}, {"step": "Ni(CO)4* → Ni(CO)3* + CO*, with no saddle by assumption", "values": "as above"}, {"step": "Ni(CO)3* → Ni(CO)2* + CO*", "values": "as above"}, {"step": "Ni(CO)2* → Ni(CO)* + CO*", "values": "as above"}, {"step": "Ni(CO)* → Ni* + CO*", "values": "as above"}, {"step": "CO* → CO(g)", "times": "4", "values": "as above"}, {"step": "Ni* → Ni(s)", "values": "as above"}]}, "by_thermodynamics": {"about": "Each reactant's most favourable overall reaction by itself or with the film, whatever its rate, among the calculated solids and this network's gases, by rev-vdW-DF2's free energy at 300 °C.", "Ni(CO)4": {"reaction": "13 NiSi(s) + Ni(CO)4(g) → 7 Ni2Si(s) + 2 SiO2(s) + 4 SiC(s)", "electronic energy, and free energy at 200, 300 and 400 °C with each gas at 1 bar, in eV": {"rev-vdW-DF2": [-12.35, -10.61, -10.28, -9.92], "r²SCAN+rVV10": [-14.28, -12.54, -12.2, -11.85], "optB88-vdW": [-12.99, -11.25, -10.92, -10.56], "RPBE": [-9.43, -7.69, -7.36, -7.01]}, "agreement": "The functionals agree on the sign at 300 °C, where they differ by up to 4.84 eV, or 47% of its mean size."}, "Si2Cl6": {"reaction": "1/2 NiSi(s) + Si2Cl6(g) → 1/2 NiSi2(s) + 3/2 SiCl4(g)", "electronic energy, and free energy at 200, 300 and 400 °C with each gas at 1 bar, in eV": {"rev-vdW-DF2": [-0.1, -0.37, -0.42, -0.46], "r²SCAN+rVV10": [-0.21, -0.48, -0.53, -0.57], "optB88-vdW": [-0.01, -0.28, -0.33, -0.38], "RPBE": [-0.12, -0.39, -0.44, -0.49]}, "agreement": "The functionals agree on the sign at 300 °C, where they differ by up to 0.20 eV, or 47% of its mean size."}, "H2": "none"}, "decomposition_in_the_gas": {"method": "Single points in Gaussian bases in our DFT code, on PBE0-D3(BJ) structures, for the single steps that a search with the learned potential OrbMol-v2 found likeliest. Saddles have transition-state theory's rates, and bonds that break without one a ceiling, from rejoining at every collision. The rates are for 10 Pa of the vapour in 100 Pa of N2, and are forward ones alone, so less is lost where the products rejoin. Surfaces, chains and routes of several steps aren't counted, and can be far faster. Against 5 measured rates of silanes' and aluminium alkyls' eliminations at high pressure, the rates were off by a mean factor of 18.1 in ωB97M-V, 19.8 in PBE0-D3(BJ) and 86.0 in r²SCAN-D4. As free-energy barriers, in ωB97M-V, 8 differences between them of over 0.2 eV (0.68 on average) were 29% off, and 100% had the right sign. So ωB97M-V missed our pass mark (tenfold, with differences under 50% off and 85% right in sign). No transition metal's rate was checked, nor the slowing at low pressure. These rates aren't in the simulation.", "Ni(CO)4": {"fastest_at_400_°C": "Ni(CO)4 → Ni(CO)3 + CO", "doubts": ["Some of these results are doubtful; see the notes after them."], "log10 of a ceiling on the calculated channels' forward rate per second at 200, 300 and 400 °C": {"ωB97M-V": [4.4, 5.4, 6.0], "PBE0-D3(BJ)": [3.4, 4.7, 5.5], "r²SCAN-D4": [1.8, 3.6, 4.7], "ωB97M(2)": [0.3, 2.5, 3.9], "CCSD(T)": [2.6, 4.2, 5.1]}, "notes_on_the_results": {"doubts": ["ωB97M-V's energy of Ni(CO)4 → Ni(CO)3 + CO is 29 kJ/mol below CCSD(T)'s 131 (both electronic), so the main value is unsure."]}}, "Si2Cl6": {"fastest_at_400_°C": "Si2Cl6 → SiCl4 + SiCl2", "log10 of the calculated channels' forward rate per second at 200, 300 and 400 °C": {"ωB97M-V": [-7.2, -3.5, -1.0], "PBE0-D3(BJ)": [-7.7, -3.9, -1.3], "r²SCAN-D4": [-7.7, -4.0, -1.3], "ωB97M(2)": [-8.3, -4.4, -1.7], "CCSD(T)": [-8.8, -4.8, -2.1]}}, "H2": {"fastest_at_400_°C": "H2 → 2 H", "log10 of a ceiling on the calculated channels' forward rate per second at 200, 300 and 400 °C": {"ωB97M-V": [-39.8, -31.6, -25.8], "PBE0-D3(BJ)": [-38.0, -30.1, -24.5], "r²SCAN-D4": [-39.4, -31.3, -25.6], "ωB97M(2)": [-39.8, -31.6, -25.8], "CCSD(T)": [-40.2, -31.9, -26.1]}}}}, "simulated_growth": {"about": "Simulated every 25 °C. Growth is the metal's atoms a nm² in the last cycle, and counts from 0.15. It's unlimited, as in chemical vapour deposition, if it's over 30 or if a dose of the precursor by itself still deposits over a quarter as much after 200 to 1,900 s of it, on the shared steps, which lack any traps or routes that this cycle's add. That deposit may then still be changing, by tenfold or more. What one reactant deposits otherwise is named at about that share, and etching is a net loss of the metal. Such rates assume an endless supply of gas. Self-limited growth needn't be saturated, since the cycle may clear the residues that stop a reactant by itself. A window is where growth is self-limited, the metal's share of the deposit is within 9 at.% of the film's, the precursor doesn't go on depositing with its residues, and no foreign solid is named. One is named only if it's favoured at the end of every dose (in unlimited growth, of the precursor's), among the elements and the incomplete set of compounds, nearly all binary, that were calculated. The face also has to hold over one atom a nm² of each of its foreign elements, even if only in whole ligands, so a solid may be favoured within a window too. Of several, the one that gains most for each of its atoms is named, though another may be more stable. All four functionals put every checked deposition from a halide, a carbonyl or RuO4 too far uphill, by about half of its enthalpy's mean size, so a lack of growth, or etching, may be false even where they agree.", "doubt": "Any metal from the precursor by itself grows at this compound face's rates, though it would soon cover the face, so such growth may be false. The precursor's carbon has no sink in the model's main runs, so any that stays shuts the face, and limits the growth by assumption. A lack of deposition by the precursor alone, or a window's upper end, is therefore no sign that it's stable. In the other limit, if its carbon can also become graphite with no barrier, which may be too easy, the precursor alone first goes on depositing at 50 °C in rev-vdW-DF2. Only bare C atoms and chains become graphite, so any other fragments can jam the face, and delay that by over 100 K. At 325 °C in RPBE, where no growth is given, Ni starts to deposit within 200 more cycles, though perhaps not as the pure film. A functional was run so long at one temperature at most, so growth may start late at others too. Near or below the simulated amounts of Ni*, DFT's layers rebuild the face or react, so their saturation is unsure, and a real face may go on reacting.", "rev-vdW-DF2": {"outcomes": {"50 to 100 °C": "unlimited growth, off the film's composition", "125 to 450 °C": "unlimited growth, off the film's composition, with solid C favoured", "475 to 650 °C": "unlimited growth, off the film's composition, with solid C favoured; the precursor by itself deposits more if its residues can form Ni3C (which is unstable to its elements at 300 °C, and so stands for an impure film)"}, "°C": [100, 150, 200, 250, 300, 350, 400], "Ni in a cycle": [12, 42, 150, 520, 1700, 5200, 14000], "Si in a cycle": [0, 0, 0, 0, 0.014, 0.11, 0.58], "Ni from the precursor alone, with no sink for its carbon": [12, 42, 150, 520, 1800, 5300, 14000], "Ni from the precursor alone, if its residues can form solids, and its carbon graphite, with no barrier": [12, 42, 150, 520, 1800, 5300, 14000], "C left in broken ligands by its first dose": [0, 0, 0, 0, 0, 0, 0.013]}, "r²SCAN+rVV10": {"outcomes": {"50 °C": "no growth of NiSi, with solid NiCl2 favoured", "75 °C": "unlimited growth, off the film's composition, with solid NiCl2 favoured", "100 °C": "unlimited growth, off the film's composition", "125 to 425 °C": "unlimited growth, off the film's composition, with solid C favoured", "450 to 650 °C": "unlimited growth, off the film's composition, with solid C favoured; the precursor by itself deposits more if its residues can form Ni3C (which is unstable to its elements at 300 °C, and so stands for an impure film)"}, "°C": [100, 150, 200, 250, 300, 350, 400], "Ni in a cycle": [5.7, 89, 300, 880, 2200, 4700, 15000], "Si in a cycle": [0, 0, 0, 0, 0, 0.021, 0.12], "Ni from the precursor alone, with no sink for its carbon": [5.7, 89, 300, 890, 2600, 6800, 16000], "Ni from the precursor alone, if its residues can form solids, and its carbon graphite, with no barrier": [5.7, 89, 300, 890, 2600, 6800, 17000], "still_changing_in_the_last_cycle": "325 to 350 °C", "C left in broken ligands by its first dose": [0, 0, 0, 0, 0, 0, 0.027], "at_50_°C_where_the_cycles_give_no_growth": {"left_on_each_nm2": {"H*": 7.2, "Ni*": 6.9, "Ni(CO)*": 5.6, "NiCl*": 4.1}, "most_limiting_step": "CO* → CO(g), in the dose and purge of Ni(CO)4. Its barrier on the bare face is 1.35 eV. Made ten times faster both ways, it raises the growth a few cycles later from 0.13 to 0.64, the most of 4 tried that pile up no residue. Over the last 20 of 200 more cycles the mean growth is 0.64 with that haste, and 0.13 without."}}, "optB88-vdW": {"outcomes": {"50 to 100 °C": "unlimited growth, off the film's composition", "125 to 425 °C": "unlimited growth, off the film's composition, with solid C favoured", "450 to 650 °C": "unlimited growth, off the film's composition, with solid C favoured; the precursor by itself deposits more if its residues can form Ni3C (which is unstable to its elements at 300 °C, and so stands for an impure film)"}, "°C": [100, 150, 200, 250, 300, 350, 400], "Ni in a cycle": [15, 52, 200, 730, 2500, 7700, 21000], "Si in a cycle": [0, 0, 0, 0, 0.013, 0.094, 0.5], "Ni from the precursor alone, with no sink for its carbon": [15, 52, 200, 730, 2500, 7600, 20000], "Ni from the precursor alone, if its residues can form solids, and its carbon graphite, with no barrier": [15, 52, 200, 730, 2500, 7700, 21000], "C left in broken ligands by its first dose": [0, 0, 0, 0, 0, 0, 0.0096]}, "RPBE": {"outcomes": {"50 to 325 °C": "no growth of NiSi", "350 to 650 °C": "unlimited growth, off the film's composition"}, "°C": [100, 150, 200, 250, 300, 350, 400], "Ni in a cycle": [0.006, 0, 0.018, 0.083, 0.11, 0.16, 0.22], "Si in a cycle": [0, 0, 0, 0, 0, 0, 0], "Ni from the precursor alone, with no sink for its carbon": [0, 0.0083, 0.036, 0.078, 0.14, 0.18, 0.22], "Ni from the precursor alone, if its residues can form solids, and its carbon graphite, with no barrier": [0, 0.0083, 0.036, 0.078, 0.14, 0.18, 0.22], "still_changing_in_the_last_cycle": "50 to 450 °C", "earlier_cycles_that_did_grow_where_the_last_doesn't,_if_ten_or_more": {"300 °C": 34, "325 °C": 38}, "C left in broken ligands by its first dose": [0, 0, 0, 0, 0, 0, 0], "at_325_°C_where_the_cycles_give_no_growth": {"left_on_each_nm2": {"Ni*": 6.4}, "Ni in a cycle, as the mean of the last 20 of 200 more": 0.17, "most_limiting_step": "Ni(CO)4(g) → Ni(CO)4*, in the dose and purge of Ni(CO)4. Its barrier on the bare face is 0.01 eV. Made ten times faster both ways, it raises the growth a few cycles later from 0.16 to 0.3, the most of 6 tried that pile up no residue. Over the last 20 of 200 more cycles the mean growth is 0.3 with that haste, and 0.17 without."}}, "rev-vdW-DF2, if every adsorbate crowds every other": {"50 °C": "unlimited growth, off the film's composition, with solid SiO2 favoured", "75 to 125 °C": "unlimited growth, off the film's composition", "150 to 375 °C": "unlimited growth, off the film's composition, with solid C favoured", "400 to 650 °C": "unlimited growth, off the film's composition"}, "rev-vdW-DF2, if a metal atom can join or leave the film with one halogen, as at a kink": {"50 to 100 °C": "unlimited growth, off the film's composition", "125 to 450 °C": "unlimited growth, off the film's composition, with solid C favoured", "475 to 650 °C": "unlimited growth, off the film's composition, with solid C favoured; the precursor by itself deposits more if its residues can form Ni3C (which is unstable to its elements at 300 °C, and so stands for an impure film)"}}, "one_simulated_cycle": {"about": "Cycle 100 of rev-vdW-DF2's simulation at 50 °C, on each nm². Only the largest amounts are given.", "doses": [{"dose": "Ni(CO)4", "gases_given_off_less_taken_up": {"CO(g)": 1.4, "Ni(CO)4(g)": -0.34, "H2(g)": 0.013}, "left_after_its_purge": {"Ni*": 7.0, "H*": 6.9, "Ni(CO)*": 5.6, "NiCl*": 4.9}, "change_in_solids": {"Ni(s)": 0.34}}, {"dose": "Si2Cl6", "gases_given_off_less_taken_up": {"H2(g)": 0.015}, "left_after_its_purge": {"Ni*": 7.0, "H*": 6.9, "Ni(CO)*": 5.6, "NiCl*": 4.9}, "change_in_solids": {}}, {"dose": "H2", "gases_given_off_less_taken_up": {"H2(g)": -0.028}, "left_after_its_purge": {"Ni*": 7.0, "H*": 7.0, "Ni(CO)*": 5.6, "NiCl*": 4.9}, "change_in_solids": {}}]}, "simulated_window_up_to_400_°C": {"rev-vdW-DF2": "none", "r²SCAN+rVV10": "none", "optB88-vdW": "none", "RPBE": "none", "agreement": "No functional has one.", "rev-vdW-DF2, if every adsorbate crowds every other": "none", "rev-vdW-DF2, if a metal atom can join or leave the film with one halogen, as at a kink": "none"}}